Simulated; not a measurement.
{"formula": "RaGaSiH", "space_group": "P3m1", "property": "band gap's change with temperature", "method": {"name": "the non-adiabatic theory of Allen, Heine and Cardona, with r²SCAN's electrons and harmonic phonons from displaced atoms in a supercell", "program": "VASP 6.6.1, with our DFT code for the Born charges, the electronic permittivity and the expansion's effect on the gap; UPET 0.3.1 for the learned potentials; phonopy 4.13.0 to test the phonons; and our own scripts for the force constants, the longest polar waves, Fröhlich's estimate and the expansion", "known_error": "In our tests on tetrahedral group IV, III–V and II–VI semiconductors, 12 slopes near 300 K were typically 12% off measurement, mostly too gentle, and 15 zero-point shifts 40% off (most against the values in Miglio et al., arXiv:2011.12765), mostly too large in size, but other crystals may err far more: in LiH the method missed nearly all of the gap's measured fall from 0 to 300 K."}, "notes": ["Each shift, and each change of the cell, is from the static crystal, whose atoms are at rest. A band edge's shift is positive upward in energy. The edges' wave vectors are the ground state's, and a real or warm crystal may order its valleys otherwise. Excitons, spin–orbit coupling and the phonons' anharmonicity are left out.", "The thermal expansion is by the quasi-harmonic approximation to first order, in the learned potential PET-MAD, on a structure that the potential relaxed and DFT didn't. Its strains are put on the cell that is given, and DFT gives their effect on the gap.", "Such potentials' expansions are typically 10 to 20% off measurement, and sometimes far more, and they often err on which axis expands more.", "Of the learned potentials that we use for expansion, no other suits all its elements, to check it by.", "The phonons were calculated in one supercell, of 72 atoms and with one wave vector for its electrons, and interpolated to a mesh of 28×28×24, with a correction for longer polar waves.", "The interpolation has the atoms' dipoles but not their quadrupoles, which overstates the piezoelectric coupling to sound, and can steepen the gap's fall by a few hundredths of a meV/K.", "With Ra, spin–orbit coupling can change an edge and its shift.", "Fröhlich's binding, αħω, is what the field of the polar phonons alone would give a carrier at its band edge, and is only for comparison. Its mass is the square of the mean of √m over directions and over the edge's bands, a polar phonon's energy from the edge.", "The remaining notes are on the crystal's structure and ground state.", "Nearly all the compounds of Ra from which the hull is built are copies of like elements' compounds, so a missing competing phase is likelier than usual."], "values": {"slope_at_300_K_meV_per_K": null, "zero_point_shift_meV": null, "shift_at_300_K_meV": null, "change_from_0_to_300_K_meV": null, "band_gap_at_300_K_in_r²SCAN_eV": null, "by_vibrations_at_a_fixed_lattice": {"slope_at_300_K_meV_per_K": -0.27, "zero_point_shift_meV": -61, "shift_at_300_K_meV": -116}, "valence_edge_at_a_fixed_lattice": {"at": "A", "slope_at_300_K_meV_per_K": 0.15, "zero_point_shift_meV": 38, "shift_at_300_K_meV": 67}, "conduction_edge_at_a_fixed_lattice": {"at": "M", "slope_at_300_K_meV_per_K": -0.12, "zero_point_shift_meV": -23, "shift_at_300_K_meV": -49}, "frohlich_coupling": {"hole": 0.43, "electron": 0.35}, "frohlich_binding_meV": {"hole": 18, "electron": 14}, "frohlich_mass_m_e": {"hole": 0.81, "electron": 0.51}, "mean_electronic_permittivity": 13.8, "mean_static_permittivity": 19.6, "mean_polar_phonon_meV": 42, "mean_phonon_meV": 46, "rms_displacement_along_one_axis_pm": {"H": {"0 K": 13.3, "300 K": 15.2}, "Si": {"0 K": 5.4, "300 K": 9.5}, "Ga": {"0 K": 4.4, "300 K": 9.2}, "Ra": {"0 K": 3.5, "300 K": 9.7}}}, "structure": {"cell": {"a": 4.323, "c": 5.468}, "sites": [["Ra", "1a", 0, 0, 0], ["Ga", "1b", "1/3", "2/3", 0.4623], ["Si", "1c", "2/3", "1/3", 0.5436], ["H", "1b", "1/3", "2/3", 0.1472]], "relaxed_in": "r²SCAN", "starting_structure": "a calculated one, made by putting other elements into a structure from the Materials Project or the Crystallography Open Database, with its cell estimated from like compounds, by learned potentials and a fit to DFT's volumes"}, "ground_state": {"method": "r²SCAN", "program": "our DFT code", "energy_above_hull_meV_per_atom": 16, "band_gap_eV": 0.88, "band_gap_with_spin_orbit_eV": 0.82, "magnetic_order": "none"}, "notes_on_the_results": {"notes": ["The expansion changes the volume by +0.92% at 0 K and +1.31% at 300 K, by which temperature it has changed a by +1.52% and c by −1.70%.", "That would move the gap by +12 meV at 0 K and +10 meV at 300 K, with a slope of −0.138 meV/K.", "With that expansion the gap's shifts at 0 and 300 K would be −49 and −106 meV, with a slope of −0.405 meV/K. Those totals are too unsure to be among the values, and the shifts at a fixed lattice aren't those of a real crystal.", "Halving that mesh moves the shifts at 0 and 300 K by 4 and 2 meV, and the slope by 0.01 meV/K.", "In VASP's runs for the vibrations, the gap between the wave vectors of the ground state's edges is 0.88 eV before any shift.", "The remaining notes are on the crystal's structure and ground state.", "At its size, the gap in r²SCAN is typically 20 to 40% too narrow, by our tests, and can be under half the real one."]}, "run_times": {"this_property": ["Our DFT code, r²SCAN single point, 5 runs (4 atoms): from 8 s (288 k-points) to 13 s (525 k-points) on 4 vCPUs (Intel Xeon), summing to 60 s.", "Our DFT code, r²SCAN DFPT permittivity and Born charges with their ground state (4 atoms, 288 k-points, 1,120-point non-uniform k-mesh for the field's response in a reduced basis): 8.7 min on 4 vCPUs (Intel Xeon).", "The learned potential PET-MAD, relaxation, and quasi-harmonic phonons in supercells (4-atom unit cell): 67 s on 4 vCPUs (AMD EPYC).", "Our DFT code, r²SCAN single point with band energies, 10 runs (4 atoms, 288 k-points): from 6 s (bands at 3 k-points) to 12 s (bands at 39 k-points) on 4 vCPUs (Intel Xeon), summing to 97 s."]}}